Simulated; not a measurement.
{"formula": "Cs2Pd3ScF12", "space_group": "R-3m", "property": "Bader charges", "method": {"name": "r²SCAN, with Bader's analysis of the density", "program": "our DFT code", "known_error": "In our tests on over 100 crystals, our DFT code's and VASP's mean charges of an element differed by 0.01 e in the median, and by about 0.3 e at most, in perchlorates, where our DFT code's match a calculation with all the electrons."}, "notes": ["Sites are numbered by element in the order of the structure's list, and are given only where an element's atoms differ by 0.05 e or more.", "A Bader charge is not an oxidation state: in a salt it's usually smaller, and in an alloy it also counts how the atoms share the space.", "Our own script averages the atoms' charges, and gives any maximum of the density on a bond between two like atoms of a non-metal or metalloid to those atoms.", "Electrons between the atoms, as in an electride, count as an atom's unless the density has a maximum there.", "The remaining notes are on the crystal's structure and ground state.", "Without a U, r²SCAN can turn an insulating oxide or halide with moments into a metal.", "r²SCAN can give a metal moments that are too large, or that the real one lacks, and can choose the wrong order."], "values": {"mean_charges_e": {"Cs": 0.95, "Pd": 1.44, "Sc": 2.24, "F": -0.7}, "charges_of_unlike_sites_e": {"F1": -0.75, "F2": -0.66}, "mean_basin_volumes_Å3": {"Cs": 40.5, "Pd": 13.9, "Sc": 8.0, "F": 15.4}}, "structure": {"cell": {"a": 7.543, "c": 19.295}, "sites": [["Cs", "6c", 0, 0, 0.3723], ["Pd", "9d", 0.5, 0, 0.5], ["Sc", "3a", 0, 0, 0], ["F", "18h", 0.1284, 0.8716, 0.9428], ["F", "18h", 0.1335, 0.8665, 0.1962]], "relaxed_in": "r²SCAN", "starting_structure": "a calculated one from the Alexandria database"}, "ground_state": {"method": "r²SCAN", "program": "our DFT code", "energy_above_hull_meV_per_atom": 29, "magnetic_order": "antiferromagnetic"}, "run_times": {"this_property": ["Our DFT code, r²SCAN single point with Bader charges (36 atoms, 64 k-points, spin-polarised): 43 s on 16 vCPUs (Intel Xeon)."]}}